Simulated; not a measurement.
{"material": "amorphous SiO₂/largely crystalline HfO₂ with an oxide layer of Gd, at 10.9×10¹⁴ cations/cm²", "family": "thinner and thicker dipole layers between amorphous silica and largely crystalline hafnia", "design": {"dopant": "Gd", "codopant": null, "share": 50, "cations": 12}, "added_cations_1e14_per_cm2": {"Gd": 10.88}, "method": "Learned potentials made this structure. NEP89 quenched the two films, and PET-MAD relaxed them, and then, with every mass set to 25 u, melted the middle of the stack at 5000 K, held it at 3200 K for 4.5 ps, cooled it to 1400 K in 9 ps and then to 100 K, and relaxed it. r²SCAN in VASP at 420 eV (PAW, Γ point, dipole correction) then relaxed it for up to 12 steps, towards 0.12 eV/Å. Atoms tagged 0 stayed where the potentials put them, and those tagged 2 moved as one body. A threshold shift is the vacuum step of a blank, which is the same stack with a layer of HfO₂, less this stack's. The learned potential is poor for open 4f shells, so it melted Y in place of Gd, and only the DFT relaxation tells the two apart. There Gd is trivalent, with its 4f electrons held in the core, so their levels are left out of the gap. Our DFT code has no PAW file of Eu, Gd or Yb with 4f in the core, so VASP calculated these cells. The undoped ones are our DFT code's. The blank's layer has as many cations as this one. What HSE06 adds to the blank is taken from a blank with eight. No cell was tested for whether bonds still join the silica to the hafnia.", "check_against_measurements": "At this dose the method failed its check. With La, Al and Y, mean shifts from the blank were 0.37 V off, where predicting no shift gives 0.29, though the three came out in the measured order. From the stack with no layer, which wasn't the check's zero, they were 0.20 V off. The measured values were interpolated or scaled from other doses, and the other elements and quantities are unchecked at this one. Measured with Gd alone, in other stacks: about −0.35 V from a cap of unknown dose, though +0.11 V without the gate's silicon overlayer (Caraveo-Frescas et al., Applied Physics Letters, 2012).", "limits": "There is no silicon channel, gate metal or fixed charge, and the layer was put at the interface by hand. The potentials have no explicit long-range electrostatics. PET-MAD's energies favour large dipoles more than r²SCAN's do, so it probably exaggerates differences between layers. The slab's free faces can set its gap. The melt's height is fixed by an assumed volume for each oxide, which the added thickness mostly repeats.", "note": "This is one small glass. Its step scatters from glass to glass by 0.6 to 1.2 V, depending on the layer, so only the mean of many is a prediction. A state's shares are of its weight inside VASP's PAW spheres, and another division would give other shares.", "zero_of_the_shifts": "The blank only adds HfO₂ to HfO₂, which should shift nothing, yet its vacuum step lies 0.41 ± 0.05 V from that of the stack with no layer, for an unknown cause. So the zero of these shifts is unsure by about that much, and those from the blank were mostly more negative than the measured ones.", "threshold_shift_of_all_cells_V": {"mean": -0.701, "standard_error": 0.078, "cells": 128, "mean_from_the_stack_with_no_layer": -0.291}, "r2SCAN": {"vacuum_step_hafnia_less_silica_eV": -1.508, "slab_gap_eV": 4.268, "highest_filled_state_shares": {"Si": 0.0, "O": 0.97, "Hf": 0.0, "Gd": 0.03}, "lowest_empty_state_shares": {"Si": 0.0, "O": 0.15, "Hf": 0.72, "Gd": 0.13}, "threshold_shift_V": -0.218, "largest_force_left_eV_per_angstrom": 0.089, "dopants": {"Gd": {"effective_coordination_number": 5.38, "oxygen_bond_angstrom": 2.292, "share_of_its_oxygens_on_Si": 0.44, "share_of_its_oxygens_on_Hf": 0.51}}, "Si_O_Si_bridges": 40, "oxygens_on_one_Si": 16, "O_O_bonds": 0}, "structure_from_the_learned_potentials": {"cell_angstrom": [10.5, 10.5, 31.0], "elements": "Si Si O O O O Si Si O Si Si Si O O Si O O O O O Si Si Si O Si Si O O Si Si O Si O O O O O Si Si O O O O O O O O O O O Si O Si O O O Si O O O Si O O O O O O O O Si Si O O O O O O O O Hf Hf O Hf Hf O O Hf O O Hf Hf O O O Hf O O O O O O O Hf O O Hf Hf Hf Hf O O Hf Hf O O O Hf Hf O O O O O O Hf O O Hf Hf O O O O Hf O O Hf O O O Hf O Hf O Gd Gd Gd Gd O O Gd Gd Gd O O O O Gd O Gd O O Gd Gd O O Gd O O O O O O O", "tags": "010100010111011111010101011000001110111100011011101101011010000110011010122222112222222112211212121211111112222112212221112122121212211111221111111111111111111111111111111111", "positions_angstrom": [[0.085, 1.847, 6.525], [1.022, 8.121, 9.564], [5.733, 1.923, 9.188], [1.712, 4.639, 10.727], [9.48, 2.924, 5.894], [9.494, 8.159, 6.465], [8.336, 3.964, 6.521], [1.844, 8.252, 12.475], [6.788, 7.422, 6.236], [3.249, 4.351, 11.021], [6.856, 1.648, 10.341], [3.884, 3.304, 13.928], [6.843, 3.628, 5.946], [0.799, 7.305, 13.262], [4.468, 6.99, 11.27], [1.105, 2.253, 11.874], [5.665, 6.925, 12.365], [1.321, 8.813, 11.007], [8.656, 5.58, 6.417], [8.182, 6.079, 10.945], [0.212, 9.227, 6.816], [0.555, 3.675, 11.41], [4.4, 2.756, 8.793], [0.111, 4.508, 12.751], [8.275, 7.118, 6.897], [8.728, 7.225, 10.004], [2.359, 9.523, 13.342], [4.267, 8.167, 5.454], [3.259, 9.254, 6.204], [3.869, 7.798, 8.573], [1.657, 8.867, 6.093], [5.261, 3.991, 6.208], [8.684, 9.744, 15.262], [7.946, 3.854, 13.873], [3.004, 8.877, 17.625], [4.216, 2.88, 5.582], [8.437, 8.649, 10.78], [8.684, 0.443, 14.171], [6.199, 7.831, 13.624], [3.698, 3.069, 10.181], [1.594, 2.156, 5.976], [10.28, 0.24, 6.329], [2.362, 7.375, 9.0], [4.712, 7.953, 9.976], [3.154, 7.321, 12.135], [8.092, 7.309, 8.518], [8.321, 1.649, 9.663], [3.398, 4.088, 12.619], [6.783, 2.637, 11.688], [3.715, 9.208, 7.775], [6.937, 2.722, 13.315], [8.965, 10.445, 12.621], [5.203, 6.975, 6.133], [7.379, 7.001, 14.36], [8.313, 3.641, 8.102], [1.768, 0.228, 15.704], [7.758, 9.709, 11.762], [0.012, 2.103, 8.127], [10.338, 7.051, 9.792], [4.516, 6.73, 7.573], [3.172, 1.799, 6.253], [5.078, 5.465, 5.508], [3.427, 1.845, 7.864], [4.278, 5.518, 10.627], [9.912, 3.581, 10.25], [3.462, 0.288, 5.697], [4.916, 3.97, 7.82], [6.79, 9.159, 12.947], [6.742, 0.16, 10.944], [9.313, 2.744, 8.995], [1.936, 7.622, 17.323], [0.502, 9.185, 8.435], [2.374, 9.509, 21.96], [4.16, 4.229, 23.733], [1.683, 2.474, 25.491], [4.492, 5.978, 25.545], [9.742, 2.471, 25.545], [1.684, 5.976, 25.492], [0.68, 4.148, 16.324], [6.846, 7.708, 21.432], [3.049, 9.475, 24.018], [6.932, 9.477, 25.49], [5.637, 7.724, 25.119], [0.386, 4.221, 25.12], [4.16, 0.726, 23.734], [1.632, 7.726, 23.532], [0.385, 7.722, 25.119], [9.924, 1.356, 14.7], [8.078, 7.568, 19.821], [0.388, 0.722, 25.121], [8.3, 9.474, 24.018], [2.877, 2.504, 21.809], [5.524, 9.451, 21.126], [9.412, 0.723, 23.733], [1.518, 3.419, 17.93], [6.882, 7.722, 23.532], [5.328, 4.193, 19.764], [1.683, 9.474, 25.491], [2.705, 4.132, 19.795], [6.934, 5.977, 25.492], [5.305, 0.518, 16.46], [3.298, 7.878, 20.143], [4.09, 2.488, 19.994], [6.399, 4.731, 16.543], [5.419, 0.978, 19.315], [1.704, 7.646, 21.424], [1.403, 4.241, 21.408], [3.049, 5.978, 24.018], [5.635, 0.725, 25.12], [4.491, 9.475, 25.545], [6.93, 2.474, 25.49], [6.838, 0.263, 17.88], [9.132, 9.429, 19.938], [9.743, 5.972, 25.543], [1.632, 4.225, 23.535], [7.774, 5.929, 21.982], [8.299, 2.472, 24.019], [8.3, 5.973, 24.018], [4.489, 2.478, 25.546], [7.858, 0.675, 19.783], [0.38, 5.96, 21.428], [5.807, 9.052, 18.327], [9.41, 4.221, 23.734], [2.525, 6.914, 15.94], [3.05, 2.477, 24.018], [6.882, 0.724, 23.534], [0.349, 2.561, 21.562], [5.634, 4.226, 25.121], [6.808, 4.122, 21.377], [6.88, 4.226, 23.535], [8.006, 2.484, 21.827], [1.632, 0.727, 23.533], [9.411, 7.724, 23.731], [3.797, 5.917, 19.724], [0.238, 8.213, 20.156], [4.64, 6.266, 17.971], [6.592, 0.707, 21.364], [5.51, 3.12, 14.028], [4.161, 7.727, 23.731], [9.742, 9.472, 25.545], [1.593, 0.836, 21.416], [3.509, 2.758, 17.864], [4.221, 9.531, 19.385], [2.939, 0.69, 19.886], [10.456, 0.171, 16.693], [6.742, 5.738, 18.575], [8.76, 5.678, 12.932], [5.309, 2.715, 16.545], [0.437, 8.232, 16.972], [5.587, 6.481, 20.56], [4.688, 6.147, 15.86], [1.377, 0.975, 13.562], [3.663, 9.834, 15.54], [3.285, 1.86, 14.204], [10.47, 0.346, 20.368], [8.685, 9.668, 17.941], [5.028, 8.086, 14.726], [9.958, 6.19, 19.42], [8.095, 9.475, 21.807], [1.266, 5.509, 14.549], [5.5, 2.387, 21.528], [0.276, 1.896, 18.037], [9.396, 2.417, 19.938], [8.971, 7.644, 16.024], [7.429, 2.137, 17.176], [9.663, 5.864, 14.992], [8.696, 4.151, 16.121], [0.278, 4.146, 19.419], [8.04, 4.339, 19.799], [2.908, 5.904, 21.804], [1.799, 6.451, 18.491], [8.679, 5.998, 17.505], [3.584, 4.362, 15.138], [7.312, 1.319, 14.04]]}, "structure_after_r2SCAN": {"cell_angstrom": [10.5, 10.5, 31.0], "elements": "Si Si O O O O Si Si O Si Si Si O O Si O O O O O Si Si Si O Si Si O O Si Si O Si O O O O O Si Si O O O O O O O O O O O Si O Si O O O Si O O O Si O O O O O O O O Si Si O O O O O O O O Hf Hf O Hf Hf O O Hf O O Hf Hf O O O Hf O O O O O O O Hf O O Hf Hf Hf Hf O O Hf Hf O O O Hf Hf O O O O O O Hf O O Hf Hf O O O O Hf O O Hf O O O Hf O Hf O Gd Gd Gd Gd O O Gd Gd Gd O O O O Gd O Gd O O Gd Gd O O Gd O O O O O O O", "tags": "010100010111011111010101011000001110111100011011101101011010000110011010122222112222222112211212121211111112222112212221112122121212211111221111111111111111111111111111111111", "positions_angstrom": [[0.085, 1.847, 6.525], [1.013, 8.103, 9.539], [5.733, 1.923, 9.188], [1.64, 4.651, 10.651], [9.48, 2.924, 5.894], [9.494, 8.159, 6.465], [8.336, 3.964, 6.521], [1.792, 8.198, 12.426], [6.788, 7.422, 6.236], [3.171, 4.343, 10.957], [6.86, 1.591, 10.291], [3.684, 3.208, 13.822], [6.843, 3.628, 5.946], [0.696, 7.312, 13.194], [4.401, 6.94, 11.222], [1.041, 2.245, 11.751], [5.602, 6.835, 12.302], [1.293, 8.809, 10.976], [8.656, 5.58, 6.417], [8.125, 6.06, 10.858], [0.212, 9.227, 6.816], [0.496, 3.683, 11.344], [4.4, 2.756, 8.793], [-0.004, 4.47, 12.68], [8.275, 7.118, 6.897], [8.761, 7.193, 9.971], [2.333, 9.468, 13.272], [4.267, 8.167, 5.454], [3.259, 9.254, 6.204], [3.869, 7.798, 8.573], [1.657, 8.867, 6.093], [5.261, 3.991, 6.208], [8.524, 9.673, 15.132], [7.764, 3.716, 13.829], [2.746, 8.803, 17.523], [4.216, 2.88, 5.582], [8.557, 8.631, 10.739], [8.517, 0.416, 14.111], [6.111, 7.785, 13.534], [3.661, 3.045, 10.169], [1.594, 2.156, 5.976], [10.28, 0.24, 6.329], [2.362, 7.375, 9.0], [4.686, 7.957, 9.985], [3.08, 7.229, 12.098], [8.092, 7.309, 8.518], [8.339, 1.62, 9.647], [3.262, 4.122, 12.569], [6.719, 2.576, 11.621], [3.715, 9.208, 7.775], [6.751, 2.608, 13.243], [8.939, 10.47, 12.568], [5.203, 6.975, 6.133], [7.163, 6.864, 14.35], [8.313, 3.641, 8.102], [1.522, 0.151, 15.551], [7.794, 9.657, 11.681], [0.012, 2.103, 8.127], [10.362, 6.992, 9.743], [4.516, 6.73, 7.573], [3.172, 1.799, 6.253], [5.078, 5.465, 5.508], [3.427, 1.845, 7.864], [4.216, 5.489, 10.546], [9.828, 3.631, 10.228], [3.462, 0.288, 5.697], [4.916, 3.97, 7.82], [6.849, 9.024, 12.839], [6.759, 0.087, 10.865], [9.313, 2.744, 8.995], [1.756, 7.509, 17.176], [0.502, 9.185, 8.435], [2.028, 9.351, 21.736], [3.77, 4.059, 23.493], [1.293, 2.304, 25.251], [4.102, 5.809, 25.305], [9.352, 2.302, 25.306], [1.294, 5.806, 25.252], [0.506, 4.083, 16.185], [6.503, 7.553, 21.219], [2.659, 9.306, 23.778], [6.542, 9.308, 25.25], [5.247, 7.555, 24.88], [-0.004, 4.051, 24.881], [3.77, 0.557, 23.494], [1.242, 7.557, 23.292], [-0.005, 7.552, 24.879], [9.686, 1.387, 14.685], [7.754, 7.419, 19.637], [-0.002, 0.552, 24.881], [7.91, 9.305, 23.778], [2.526, 2.345, 21.597], [5.212, 9.291, 20.944], [9.022, 0.553, 23.493], [1.299, 3.321, 17.773], [6.492, 7.552, 23.292], [5.035, 4.019, 19.551], [1.293, 9.304, 25.251], [2.43, 3.978, 19.602], [6.544, 5.808, 25.252], [5.125, 0.432, 16.29], [3.031, 7.728, 19.968], [3.781, 2.33, 19.816], [6.222, 4.609, 16.375], [5.125, 0.822, 19.141], [1.41, 7.485, 21.202], [1.079, 4.071, 21.182], [2.659, 5.808, 23.778], [5.245, 0.555, 24.88], [4.101, 9.305, 25.305], [6.54, 2.304, 25.25], [6.576, 0.097, 17.715], [8.812, 9.26, 19.767], [9.353, 5.803, 25.303], [1.242, 4.055, 23.295], [7.419, 5.763, 21.763], [7.909, 2.302, 23.779], [7.91, 5.803, 23.778], [4.099, 2.309, 25.306], [7.545, 0.462, 19.608], [0.098, 5.803, 21.249], [5.517, 8.903, 18.158], [9.02, 4.051, 23.494], [2.409, 6.894, 15.786], [2.66, 2.308, 23.778], [6.492, 0.554, 23.294], [0.022, 2.386, 21.314], [5.244, 4.056, 24.882], [6.481, 3.956, 21.154], [6.49, 4.057, 23.295], [7.651, 2.309, 21.603], [1.242, 0.558, 23.293], [9.021, 7.554, 23.491], [3.497, 5.768, 19.505], [-0.066, 8.067, 19.981], [4.357, 6.098, 17.758], [6.257, 0.556, 21.155], [5.306, 2.991, 13.894], [3.771, 7.557, 23.491], [9.352, 9.303, 25.305], [1.252, 0.676, 21.181], [3.236, 2.585, 17.715], [3.929, 9.392, 19.218], [2.644, 0.542, 19.704], [10.25, 0.042, 16.628], [6.486, 5.645, 18.4], [8.543, 5.538, 12.858], [5.093, 2.634, 16.471], [0.252, 8.088, 16.85], [5.265, 6.325, 20.355], [4.58, 6.054, 15.63], [1.115, 0.848, 13.397], [3.448, 9.738, 15.386], [3.029, 1.783, 14.018], [10.182, 0.176, 20.066], [8.39, 9.445, 17.774], [4.907, 8.099, 14.565], [9.677, 6.055, 19.231], [7.764, 9.304, 21.609], [1.13, 5.46, 14.425], [5.163, 2.225, 21.334], [0.027, 1.843, 17.842], [9.062, 2.265, 19.658], [8.766, 7.544, 15.924], [7.268, 1.976, 17.139], [9.515, 5.78, 14.868], [8.582, 3.958, 16.011], [0.015, 4.016, 19.23], [7.744, 4.202, 19.618], [2.586, 5.732, 21.581], [1.613, 6.305, 18.319], [8.46, 5.843, 17.331], [3.424, 4.217, 15.083], [7.094, 1.184, 13.933]]}, "run_times": ["melt and quench of 2 cells with the learned potential PET-MAD, 64 runs (174 atoms): 2,160 to 6,438 s each on 4 vCPUs (AMD EPYC, Intel Xeon).", "r²SCAN relaxation in VASP, 128 runs (174 atoms): 1,332 to 7,507 s each on 16 vCPUs (AMD EPYC, Intel Xeon).", "HSE06 single point in VASP, 4 runs (174 atoms): 1,498 to 1,744 s each on 16 vCPUs (AMD EPYC)."]}